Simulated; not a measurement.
{"formula": "Fe5IrSi2", "space_group": "P-4m2", "property": "magnetocrystalline anisotropy and orbital moments", "method": {"name": "r²SCAN with spin–orbit coupling, in the projected form, by second variation, summed by tetrahedra, without the spins' canting", "program": "dft", "known_error": "On 20 ferromagnetic metals in our tests, given their measured structures and orders, it had the measured easy direction for 16 and the anisotropy constant within a factor of two for 10, but another order can reverse its sign. r²SCAN has no unique form for spins that can tilt. On 60 random magnets with small cells, in the DFT code but with smearing, older PAW data and coarser k-meshes, the spin–orbit part in its multicollinear form, which we trust less, differed from the projected form's by a median of 21%, and had the other sign for 6."}, "notes": ["With so heavy an element, second variation can be a third off a self-consistent result.", "The anisotropy is for 0 K, and includes the dipolar energy. We haven't tested the orbital moments against measurements.", "An element's sites are numbered as they come in the structure.", "The remaining notes are on the crystal's structure and ground state.", "r²SCAN puts the magnetic metals Cr, Fe and Co too low in energy beside many of their compounds, so one that has been made can seem unstable, most of all where that element is among its competing phases.", "r²SCAN can give a metal moments that are too large, or that the real one lacks, and can choose the wrong order."], "caution": "Some of these results are doubtful; see the notes after them.", "values": {"anisotropy_constant_MJ_per_m3": -0.18, "anisotropy_energy_meV_per_magnetic_atom": -0.021, "easy_plane_at_right_angles_to": "c", "direction_is_clear_of_the_k_point_error": false, "spin_magnetisation_T": 1.45, "orbital_moments_μB": {"spins along c": {"Fe1": 0.034, "Fe2": 0.037, "Fe3": 0.031, "Fe4": 0.05, "Ir": -0.008}, "spins along [110]": {"Fe1": 0.023, "Fe2": 0.045, "Fe3": 0.063, "Fe4": 0.053, "Ir": 0.0}}}, "structure": {"cell": {"a": 4.045, "c": 5.697}, "sites": [["Fe", "1a", 0, 0, 0], ["Fe", "1b", 0.5, 0.5, 0], ["Fe", "1c", 0.5, 0.5, 0.5], ["Fe", "2g", 0, 0.5, 0.2327], ["Ir", "1d", 0, 0, 0.5], ["Si", "2g", 0, 0.5, 0.7551]], "relaxed_in": "r²SCAN", "starting_structure": "a calculated one from the Open Quantum Materials Database"}, "ground_state": {"method": "r²SCAN", "program": "dft", "energy_above_hull_meV_per_atom": 11, "magnetic_order": "ferromagnetic"}, "notes_on_the_results": {"notes": ["Spin–orbit coupling is added to the collinear state by second variation. In r²SCAN the spin moments within atomic spheres are Fe1 2.02, Fe2 2.23, Fe3 2.20, Fe4 2.81, Ir 0.17, Si −0.08 μB.", "The spins come out lying in the plane at right angles to c. Along c they cost 0.0207 meV per magnetic atom more, so K = −0.178 MJ/m³, to within about 0.140 from the k-points and how they are summed. Within the plane, [110] is easier than a by 0.0240 meV per magnetic atom. K is too near its error, so which direction is easier isn't settled.", "In meV per magnetic atom, the energy along [110] less that along c is made of −0.0134 from spin–orbit coupling in second variation with smearing, −0.0034 from removing the smearing and −0.0039 from the dipolar fields between the atoms (without a sample's shape). Half the change in each element's spin–orbit energy is Fe −0.0077, Ir −0.0143, Si +0.0009. That splits what two elements cause together equally between them, and would add up to the first part if second order were exact. Here the shares add up to −0.0212, which is far from it, so they are at best a rough guide to which element causes the anisotropy.", "Orbital moments are means over a site's atoms, projected on orthogonalised (Löwdin) atomic orbitals, in second variation, and positive where parallel to the atom's spin.", "The anisotropy field 2|K|/M would be 0.308 T, but no field, magnetic hardness or energy product is given as a value, since K's sign isn't settled.", "The dipolar part is summed over the spin density of the run without spin–orbit coupling. It leaves out each atom's field on itself, taking an atom to be all the points that lie nearest to it.", "In its projected form, r²SCAN sees the spin density only along the direction that is being tested, so a tilt of the spins away from that direction has no exchange field. Symmetry lets the spins cant when they lie along some of these directions. The projected form leaves out the energy of that canting, which can exceed the whole anisotropy, and reverse its sign.", "By the DFT code's own check, second variation's spin–orbit part may be off even in sign, through terms of higher order in the coupling or too coarse a k-mesh.", "The finest k-mesh has 15,309 points. The directions' energies are summed on it by tetrahedra, which have no smearing but converge more slowly with the k-mesh. The density, the spin and orbital moments and the elements' shares have a Gaussian smearing of 0.1 eV. The PAW data and the cutoff, of 627 eV, are the defaults of the DFT code."]}, "run_times": {"this_property": ["r²SCAN single point (8 atoms, 567 k-points, spin-polarised): 70 s on 4 vCPUs (Intel Xeon).", "NumPy and SciPy, dipolar sum over the spin density: 4 s on 4 vCPUs (Intel Xeon).", "r²SCAN single point with force-theorem magnetic anisotropy, continued from the converged state, 2 runs (8 atoms, 567 k-points, spin-polarised): 4.8 min (4,536-point k-mesh for the non-self-consistent bands) and 9.2 min (15,309-point k-mesh for the non-self-consistent bands) on 4 vCPUs (Intel Xeon).", "Together these used 61 vCPU-minutes."]}}